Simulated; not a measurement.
{"formula": "C6H20N6O8Pt", "space_group": "P-1", "property": "effective masses", "method": {"name": "r²SCAN+rVV10 without spin–orbit coupling or phonons, as the bare bands' conductivity masses, averaged over each edge's carriers at 300 K", "program": "The DFT code and BoltzTraP2 26.3.1"}, "notes": ["A carrier's mass is the harmonic mean over directions.", "The distance to the next band is the least at one k-point, among the states within 0.1 eV of the edge.", "A density-of-states mass gives the effective density of states at 300 K, and can lie under the conductivity mass where a band isn't parabolic.", "Spin–orbit coupling on its heavy atoms can change the masses markedly.", "Values are capped at 50 mₑ. A heavier mass is only rough, and the interpolation's noise can make it far too light.", "Coordinates of k are in the reciprocal axes of the conventional cell.", "The remaining notes are on the crystal's structure and ground state.", "In a crystal of molecules, the gap in r²SCAN+rVV10 was typically 35 to 45% narrower than by G₀W₀ in our tests."], "structure": {"cell": {"a": 6.367, "b": 7.45, "c": 8.272, "alpha": 90.6, "beta": 106.67, "gamma": 101.63}, "sites": [["Pt", "1a", 0, 0, 0], ["C", "2i", 0.0133, 0.8112, 0.6842], ["C", "2i", 0.0883, 0.2608, 0.4951], ["C", "2i", 0.228, 0.7664, 0.7829], ["O", "2i", 0.1768, 0.5975, 0.2372], ["O", "2i", 0.2864, 0.0608, 0.348], ["O", "2i", 0.4516, 0.8148, 0.2154], ["O", "2i", 0.4761, 0.5296, 0.2003], ["N", "2i", 0.0849, 0.0911, 0.2439], ["N", "2i", 0.1915, 0.236, 0.9507], ["N", "2i", 0.3668, 0.6456, 0.2179], ["H", "2i", 0.0361, 0.6958, 0.4555], ["H", "2i", 0.0842, 0.3075, 0.8756], ["H", "2i", 0.1634, 0.1597, 0.5726], ["H", "2i", 0.2042, 0.6177, 0.7907], ["H", "2i", 0.2246, 0.3797, 0.5029], ["H", "2i", 0.284, 0.3205, 0.0564], ["H", "2i", 0.2904, 0.834, 0.9103], ["H", "2i", 0.3007, 0.2125, 0.887], ["H", "2i", 0.3249, 0.9617, 0.2876], ["H", "2i", 0.3531, 0.805, 0.7154]], "relaxed_in": "r²SCAN+rVV10", "starting_structure": "a measured one from the Crystallography Open Database"}, "values": {"electron_mass_mₑ": 9.8, "electron_masses_by_direction_mₑ": {"at 7° from a": 4.5, "at 8° from the normal to the ac plane": 18, "at 11° from the normal to the ab plane": 32}, "electron_density_of_states_mass_mₑ": 8.8, "effective_density_of_conduction_states_at_300_K_per_cm3": 6.5e+20, "conduction_bottom_at": "Γ", "distance_to_the_next_conduction_band_eV": 0.06, "hole_mass_mₑ": 4.2, "hole_masses_by_direction_mₑ": {"at 13° from [10−1]": 2.1, "at 2° from [101]": 4.1, "normal to the ac plane": "over 50"}, "hole_density_of_states_mass_mₑ": 5.9, "effective_density_of_valence_states_at_300_K_per_cm3": 3.6e+20, "valence_top_at": "zone-boundary point k = (0, 0.5, 0)", "distance_to_the_next_valence_band_eV": 0.15}, "ground_state": {"method": "r²SCAN+rVV10", "program": "dft", "energy_above_hull_meV_per_atom": 391, "magnetic_order": "none"}, "notes_on_the_results": {"notes": ["The valence band comes within 0.02 eV of its top at Γ too.", "Holes, whose edge lies at the zone-boundary point k = (0, 0.5, 0): 2.13 mₑ at 13° from [10−1], 4.12 at 2° from [101] and 150 normal to the ac plane, with a harmonic mean of 4.17. Their band comes within 0.02 eV of that edge at Γ, where the gap counts as direct. Their density-of-states mass, with all bands and valleys, is 5.89 mₑ. At the edge's own wavevector, the next band lies 0.29 eV lower. Among the states within 0.1 eV of the edge, that vertical distance falls to about 0.15 eV."], "on_the_method": {"known_error": "We have no test on crystals of molecules or on bands as narrow as its electrons' and holes', whose masses depend strongly on the functional, and whose real carriers often hop as small polarons."}}, "run_times": {"this_property": ["r²SCAN+rVV10 single point with band energies, 4 runs (41 atoms, 32 k-points): from 20 s (bands at 86 k-points) to 36 s (bands at 286 k-points) on 16 vCPUs (Intel Xeon), summing to 2.0 min.", "BoltzTraP2, band interpolation and Boltzmann transport (41 atoms, 5 bands, 344 irreducible k-points): 4 s on 4 vCPUs (AMD EPYC).", "Together these used 33 vCPU-minutes."]}}